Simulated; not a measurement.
{"formula": "Pd3Au4Al4", "space_group": "Immm", "property": "relaxed structure and formation energy", "method": {"name": "r²SCAN", "program": "dft", "known_error": "On alloys and other crystals with few anions or none in our tests, it missed measured formation enthalpies by 0.05 eV per atom and volumes by 1.5% on average. Its competing phases and elements may have used any of our builds. Put on one zero, their energies agreed within 0.13 meV per atom in nine of ten, but about one magnetic run in fifty ended in another state."}, "notes": ["A learned potential took the relaxation's first steps, and DFT finished it. No distortion of lower symmetry was looked for, except any that an order of spins or orbitals brings, so the crystal may be unstable against one.", "The values with spin–orbit coupling rest on a further run, with no atom moved. All the others leave it out.", "The hull is built from a list of measured and predicted phases of these elements, in the same method. Most of those were relaxed by a learned potential and then loosely by DFT, which in a few left the potential's cell as it was.", "In our tests the cohesive energies of 22 transition metals missed by 0.4 eV per atom on average, and a compound carries its elements' errors in proportion.", "The states at the Fermi level are averaged over about 0.1 eV.", "A label such as Pd1 counts that element's sites, in the structure's order.", "The formation energy is relative to fcc Pd (ferromagnetic in r²SCAN, unlike the real metal; the moments lower that metal by about 10 meV per Pd atom), fcc Au and fcc Al.", "Our list of phases has no other structure of this formula, so none was compared."], "values": {"formation_energy_eV_per_atom": -0.534, "energy_above_hull_meV_per_atom": 68, "cohesive_energy_eV_per_atom": 4.2, "band_gap_eV": 0.0, "states_at_fermi_level_per_eV_per_atom": 0.25, "unenhanced_sommerfeld_coefficient_mJ_per_K2_per_mol_of_atoms": 0.6, "density_g_per_cm3": 11.55, "volume_Å3_per_atom": 15.88, "magnetic_order": "none", "formation_energy_with_spin_orbit_eV_per_atom": -0.54, "band_gap_with_spin_orbit_eV": 0.0, "states_at_fermi_level_with_spin_orbit_per_eV_per_atom": 0.26, "dimensions_of_bonding": 3, "is_polar": false, "nearest_neighbours_Å": {"Au–Al": 2.6, "Pd–Al": 2.61}, "neighbours": {"Pd1": "4 Al at 2.63 Å, 2 Pd at 2.97 Å and 8 Au at 3.20 Å", "Pd2": "6 Al (4 at 2.61 and 2 at 2.67 Å), 4 Au at 2.92 Å and 3 Pd (2 at 2.97 and 1 at 3.02 Å)", "Au": "4 Al (1 at 2.60, 1 at 2.63 and 2 at 2.68 Å), 3 Au (1 at 2.76 and 2 at 2.97 Å) and 4 Pd (2 at 2.92 and 2 at 3.20 Å)", "Al1": "2 Au at 2.60 Å, 6 Pd (4 at 2.61 and 2 at 2.63 Å) and 3 Al (2 at 2.97 and 1 at 3.05 Å)", "Al2": "6 Au (2 at 2.63 and 4 at 2.68 Å), 2 Pd at 2.67 Å and 2 Al at 2.97 Å"}, "lowest_mixture_of_other_formulas": [{"formula": "PdAl", "space_group": "P2_13", "share_of_atoms": 0.545, "formation_energy_eV_per_atom": -0.926, "structure_is_from": "the Materials Project"}, {"formula": "Au4Al", "space_group": "P2_13", "share_of_atoms": 0.455, "formation_energy_eV_per_atom": -0.212, "structure_is_from": "the Materials Project"}], "energy_above_that_mixture_meV_per_atom": 68}, "structure": {"cell": {"a": 2.97, "b": 7.392, "c": 15.913}, "sites": [["Pd", "2a", 0, 0, 0], ["Pd", "4j", 0.5, 0, 0.405], ["Au", "8l", 0, 0.3133, 0.3443], ["Al", "4h", 0, 0.206, 0.5], ["Al", "4i", 0, 0, 0.2659]], "relaxed_in": "r²SCAN", "before_relaxation": {"source": "a calculated one from the Alexandria database", "space_group": "Immm", "cell": {"a": 2.966, "b": 7.48, "c": 16.129}, "sites": [["Pd", "2a", 0, 0, 0], ["Pd", "4j", 0.5, 0, 0.4052], ["Au", "8l", 0, 0.3136, 0.344], ["Al", "4h", 0, 0.2082, 0.5], ["Al", "4i", 0, 0, 0.2668]]}}, "notes_on_the_results": {"notes": ["No lower state came from starting with parallel spins."]}, "run_times": {"relaxation_and_ground_state": ["The learned potential PET-MAD, first guess at the structure, which DFT may not use (11 atoms): 10 s on 4 vCPUs (Intel Xeon).", "r²SCAN single point, 4 runs (11 atoms): from 12 s (192 k-points, light settings) to 21 s (64 k-points, spin-polarised) on 4 vCPUs (AMD EPYC), summing to 69 s.", "r²SCAN single point (11 atoms, 648 k-points): 7 s on 16 vCPUs (AMD EPYC).", "r²SCAN relaxation, 2 runs (11 atoms, 5 steps): 10 s (225 k-points) and 25 s (648 k-points) on 16 vCPUs (AMD EPYC).", "r²SCAN single point with band energies (11 atoms, 320 k-points, bands at 233 k-points): 13 s on 16 vCPUs (AMD EPYC).", "r²SCAN single point with density of states (11 atoms, 96 k-points, 768-point k-mesh for the density of states): 14 s on 16 vCPUs (Intel Xeon).", "r²SCAN+SOC single point with density of states (11 atoms, 96 k-points, 768-point k-mesh for the density of states): 15 s on 16 vCPUs (AMD EPYC).", "Together these used 28 vCPU-minutes."]}}